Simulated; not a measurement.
{"formula": "Ba7Ti(BO3)6", "space_group": "R-3", "property": "lattice thermal conductivity", "of": {"temperature_K": 600}, "method": {"name": "the phonons' Boltzmann equation with three-phonon, four-phonon and isotope scattering, and wave-like tunnelling between branches, on forces from r²SCAN", "program": "The DFT code, phono3py 4.13 and FourPhonon 1.3, with our own scripts for the force constants", "known_error": "In our test of r²SCAN near 300 K on 7 crystals with such strongly damped phonons, it was typically a factor of 1.4 from the measured value, and mostly too low."}, "notes": ["The crystal is taken as perfectly ordered, and any mixing of its elements on one kind of site, as in a solid solution, would usually lower the conductivity, and greatly if their masses differ widely.", "The conductivity is a mean over directions, for the perfect lattice as it is at 0 K, whether or not that survives to this temperature.", "The force constants were fitted to the forces in 48 randomly displaced supercells, with Born charges found by perturbation theory with r²SCAN.", "The strongest bonds set the cubic forces' share, which says little of a loosely held atom.", "The carriers' medians are weighted by the heat that each mode carries, and that of the free path needn't be the product of the other two. These medians follow whichever modes still carry the heat, so more scattering can raise them.", "Branches are counted from the lowest at each wavevector.", "The phonons' mesh has 135 wavevectors, and a listed mode's share of the heat is that of all its equivalent wavevectors together. The modes nearest Γ also stand for the longer waves that the mesh misses, so their shares, and those of the lowest frequencies, depend on the mesh. The four-phonon rates are sampled at random, so the lifetime and share of a mode that is scattered mostly that way can be far off.", "Tunnelling between branches is in the conductivity, and is left out of the shares of the heat and of the medians.", "An element's sites are numbered in the order in which the structure lists them.", "Wavevectors q are in the reciprocal axes of the conventional cell.", "The remaining notes are on the crystal's structure and ground state.", "In a wide-gap oxide of Ti, V, Nb, Ta, Mo or W, the gap in r²SCAN is typically 0 to 15% below the measured edge of absorption, by our tests."], "caution": "Some of these results are doubtful; see the notes after them.", "structure": {"cell": {"a": 13.055, "c": 9.579}, "sites": [["Ba", "3a", 0, 0, 0], ["Ba", "18f", 0.0403, 0.4707, 0.3031], ["Ti", "3b", 0, 0, 0.5], ["B", "18f", 0.0595, 0.1908, 0.2521], ["O", "18f", 0.0079, 0.2544, 0.2098], ["O", "18f", 0.0362, 0.1411, 0.388], ["O", "18f", 0.0386, 0.8633, 0.1707]], "relaxed_in": "r²SCAN", "starting_structure": "a guess, made by putting other elements into another crystal's structure, and relaxing or resizing it with learned potentials"}, "values": {"conductivity_W_per_m_K": 0.82, "conductivity_by_axis_W_per_m_K": {"a": 0.78, "b": 0.78, "c": 0.88}, "isotopically_pure_conductivity_W_per_m_K": 0.82, "conductivity_in_100_nm_grains_W_per_m_K": 0.78, "conductivity_by_axis_within_one_100_nm_grain_W_per_m_K": {"a": 0.75, "b": 0.75, "c": 0.84}, "frequency_below_which_heat_is_carried_in_100_nm_grains_cm-1": {"50%": 40, "90%": 267}, "percent_of_heat_by_the_lowest_three_branches_in_100_nm_grains": 67, "lattice_thermal_diffusivity_mm2_per_s": 0.33, "isochoric_heat_capacity_MJ_per_m3_K": 2.45, "heat_carriers": {"median_free_path_nm": 7.3, "median_speed_km_per_s": 2.1, "median_lifetime_ps": 3.1, "percent_of_heat_capacity_that_carries_half_the_heat": 0.42}, "frequency_below_which_heat_is_carried_cm-1": {"50%": 38, "90%": 256}, "percent_of_heat_by_frequency_cm-1": {"0 to 50": 69, "50 to 100": 13, "100 to 150": 5, "150 to 200": 2, "200 to 250": 1, "250 to 300": 3, "300 to 350": 2, "350 to 400": 3, "over 400": 2}, "percent_of_heat_by_branch": {"1": 25, "2": 30, "3": 15, "4": 2, "5": 1, "6": 1, "7 to 96": 26}, "modes_that_carry_the_most_heat": [{"branch": 2, "at": "q = (1/3, 0, 0)", "equivalent_wavevectors": 6, "frequency_cm-1": 24, "speed_km_per_s": 2.4, "lifetime_ps": 6.9, "percent_of_heat": 8.6}, {"branch": 2, "at": "q = (0, 1/3, 1/5)", "equivalent_wavevectors": 6, "frequency_cm-1": 29, "speed_km_per_s": 2.2, "lifetime_ps": 8.0, "percent_of_heat": 6.6}, {"branch": 3, "at": "q = (0, 0, 1/5)", "equivalent_wavevectors": 2, "frequency_cm-1": 36, "speed_km_per_s": 4.7, "lifetime_ps": 5.9, "percent_of_heat": 6.6}, {"branch": 1, "at": "q = (1/3, 0, 0)", "equivalent_wavevectors": 6, "frequency_cm-1": 23, "speed_km_per_s": 2.2, "lifetime_ps": 5.8, "percent_of_heat": 6.3}, {"branch": 3, "at": "q = (1/3, 0, 0)", "equivalent_wavevectors": 6, "frequency_cm-1": 42, "speed_km_per_s": 3.4, "lifetime_ps": 2.5, "percent_of_heat": 6.3}, {"branch": 1, "at": "q = (0, 1/3, 1/5)", "equivalent_wavevectors": 6, "frequency_cm-1": 29, "speed_km_per_s": 2.1, "lifetime_ps": 6.9, "percent_of_heat": 5.2}, {"branch": 1, "at": "q = (1/3, 0, 1/5)", "equivalent_wavevectors": 6, "frequency_cm-1": 28, "speed_km_per_s": 2.1, "lifetime_ps": 5.0, "percent_of_heat": 4.0}, {"branch": 2, "at": "q = (1/3, 0, 1/5)", "equivalent_wavevectors": 6, "frequency_cm-1": 30, "speed_km_per_s": 2.1, "lifetime_ps": 4.0, "percent_of_heat": 3.3}], "heat_capacity_weighted_anharmonic_linewidth_percent_of_frequency": 7.6, "cubic_forces_at_classical_thermal_displacements_percent_of_harmonic": 20, "four_phonon_percent_of_heat_carrying_phonons_scattering": 20, "tunnelling_percent_of_conductivity": 57}, "ground_state": {"method": "r²SCAN", "program": "dft", "energy_above_hull_meV_per_atom": 0, "magnetic_order": "none"}, "notes_on_the_results": {"notes": ["The conductivity would be 11% higher without four-phonon scattering, and unchanged in the relaxation-time approximation.", "Our own correction for the longest sound waves, which phono3py's mesh samples poorly, gives 9% of the conductivity.", "The grains' walls are taken to scatter every phonon. The conductivity in grains includes 0.46 W/(m K) of tunnelling, which was calculated again with the walls' scattering added to the modes' widths. The values by axis within one grain include tunnelling.", "Tunnelling isn't calculated again for the mean values without four-phonon scattering and with one isotope of each element, but is held at 0.46 W/(m K).", "By the fitted force constants, the lowest optical mode at Γ is 59 cm⁻¹, moving the atoms mostly perpendicular to c, with 86% of its kinetic energy on Ba (86% on Ba2) and 12% on O; and the lowest mode of the waves that double the cell, at q = (1/2, 0, 1/2), is 43 cm⁻¹, with 81% of its kinetic energy on Ba (81% on Ba2) and 12% on O. A mode can be low because its atoms are heavy, so these shares needn't show which atom is held most loosely.", "At 600 K its phonons are strongly damped. Heat then also shifts their frequencies, which is left out, and can change the value by a third or more.", "A separate calculation of its harmonic spectrum, by frozen waves, found no imaginary mode at its own wavevectors."]}, "run_times": {"this_property": ["Drawing of randomly displaced supercells: 3 s on 4 vCPUs (AMD EPYC).", "r²SCAN single point, 52 runs: from 9 s (96 atoms, 2 k-points) to 56 s (160 atoms, 2×2×2 k-mesh) on 16 vCPUs (AMD EPYC), summing to 16 min.", "r²SCAN DFPT permittivity and Born charges with their ground state (32 atoms, 3×3×3 k-mesh, further k-points of its own for the field's response): 20 s on 16 vCPUs (AMD EPYC).", "phono3py and FourPhonon, phonon Boltzmann transport with three-phonon scattering and randomly sampled four-phonon processes, after a fit of force constants to given forces (32 atoms, 135 three-phonon q-points): 6.1 min on 16 vCPUs (AMD EPYC).", "Together these used 6.0 vCPU-hours."]}}